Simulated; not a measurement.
{"material": "amorphous SiO₂/largely crystalline HfO₂ with an oxide layer of 75% Dy and 25% Y", "family": "dipole layers between amorphous silica and largely crystalline hafnia", "design": {"dopant": "Y", "codopant": "Dy", "share": 75}, "added_cations_1e14_per_cm2": {"Dy": 5.44, "Y": 1.81}, "method": "Learned potentials made this structure. NEP89 quenched the two films, and PET-MAD relaxed them, and then, with every mass set to 25 u, melted the middle of the stack at 5000 K, held it at 3200 K for 4.5 ps, cooled it to 1400 K in 9 ps and then to 100 K, and relaxed it. r²SCAN in our DFT code at 500 eV (PAW, Γ point, dipole correction) then relaxed it for up to 12 steps, towards 0.12 eV/Å. Atoms tagged 0 stayed where the potentials put them, and those tagged 2 moved as one body. The undoped stacks' and crystalline oxides' values were calculated beforehand in our DFT code, with the same PAW files. A threshold shift is the vacuum step of a blank, which is the same stack with a layer of HfO₂, less this stack's. The learned potential is poor for open 4f shells, so it melted Y in place of Dy, and only the DFT relaxation tells the two apart. There Dy is trivalent, with its 4f electrons held in the core, so their levels are left out of the gap.", "check_against_measurements": "This method missed its check: for six elements, differences between mean shifts were 0.32 V off, where 0.25 was allowed and predicting no change gives 0.44. That supports a large change's direction, and not its size. The other quantities are unchecked. Measured with Dy alone, in other stacks: about −0.25 V from a 1 nm cap, of which an unknown share reached the interface (Van Elshocht et al., Journal of Vacuum Science and Technology B 27, 209, 2009). Measured with Y alone, in other stacks: −0.14 V for 0.1 nm of its oxide, and −0.22 V for 0.7 nm (Zheng et al., IEEE Transactions on Electron Devices, 2022).", "limits": "There is no silicon channel, gate metal or fixed charge, and the layer was put at the interface by hand. The potentials have no explicit long-range electrostatics. PET-MAD's energies favour large dipoles more than r²SCAN's do, so it probably exaggerates differences between layers. The slab's free faces can set its gap. The melt's height is fixed by an assumed volume for each oxide, which the added thickness mostly repeats.", "note": "This is one small glass. Its step scatters from glass to glass by 0.6 to 1.2 V, depending on the layer, so only the mean of many is a prediction. A state's shares are as our DFT code divides it among the atoms, and another division would give other shares.", "caution": "Some of these results are doubtful; see the notes after them.", "zero_of_the_shifts": "The blank only adds HfO₂ to HfO₂, which should shift nothing, yet its vacuum step lies 0.26 ± 0.05 V from that of the stack with no layer, for an unknown cause. So the zero of these shifts is unsure by about that much, and those from the blank were mostly more negative than the measured ones.", "threshold_shift_of_all_cells_V": {"mean": -0.321, "standard_error": 0.068, "cells": 128, "mean_from_the_stack_with_no_layer": -0.056}, "r2SCAN": {"vacuum_step_hafnia_less_silica_eV": -1.859, "slab_gap_eV": 3.795, "highest_filled_state_shares": {"O": 0.96, "Si": 0.03, "Hf": 0.0, "Y": 0.0, "Dy": 0.01}, "lowest_empty_state_shares": {"O": 0.47, "Si": 0.0, "Hf": 0.53, "Y": 0.0, "Dy": 0.0}, "threshold_shift_V": -0.003, "largest_force_left_eV_per_angstrom": 0.103, "dopants": {"Dy": {"effective_coordination_number": 5.15, "oxygen_bond_angstrom": 2.264, "share_of_its_oxygens_on_Si": 0.57, "share_of_its_oxygens_on_Hf": 0.6}, "Y": {"effective_coordination_number": 4.66, "oxygen_bond_angstrom": 2.22, "share_of_its_oxygens_on_Si": 0.2, "share_of_its_oxygens_on_Hf": 0.8}}, "Si_O_Si_bridges": 41, "oxygens_on_one_Si": 14, "O_O_bonds": 0}, "structure_from_the_learned_potentials": {"cell_angstrom": [10.5, 10.5, 29.0], "elements": "O O O O Si O Si O O O O O Si O O Si Si Si O Si Si O O O Si O Si O O Si O O O Si O O O O O Si Si O O Si O O O O O Si Si O O O O O O Si Si O Si O O O Si Si O O Si O O Si O Hf Hf O O O O O O O O O O O O Hf O O Hf Hf O O O Hf Hf O O Hf O Hf Hf O Hf Hf Hf Hf O O Hf O Hf O O O O O O O O O O Hf O O O O Hf Hf Hf Hf O O O O Hf O Hf O O Hf O O Y O Dy O Dy Dy O O Y Dy O Dy O O O O O Dy O O", "tags": "01001111001000010100011011110001001000001110110010001011111100011010110121211222221112211222122211121112112111222212111121112122211212222221211111111111111111111111", "positions_angstrom": [[7.958, 3.794, 7.61], [6.123, 8.539, 10.008], [5.118, 6.359, 5.31], [9.864, 5.05, 6.059], [2.909, 9.644, 9.538], [0.312, 3.121, 9.259], [7.07, 1.444, 13.75], [8.849, 2.867, 11.053], [9.252, 0.925, 7.762], [0.346, 1.408, 5.628], [6.698, 1.796, 12.138], [6.62, 9.999, 7.624], [1.799, 3.466, 8.572], [5.679, 4.941, 7.399], [5.818, 0.955, 5.451], [0.294, 6.379, 11.647], [1.825, 1.175, 6.306], [2.445, 10.318, 11.756], [1.164, 7.209, 6.517], [4.845, 2.131, 6.002], [5.746, 4.946, 5.766], [6.509, 3.409, 9.729], [0.981, 2.702, 11.627], [1.703, 10.051, 6.312], [2.157, 3.85, 11.316], [2.993, 8.903, 11.004], [6.755, 7.23, 10.896], [6.9, 4.242, 12.276], [5.318, 7.782, 7.64], [0.31, 5.913, 7.091], [3.46, 8.271, 5.965], [7.863, 2.626, 14.483], [8.858, 8.914, 8.79], [5.643, 9.071, 8.573], [1.137, 8.128, 15.318], [2.117, 8.838, 8.39], [7.311, 4.863, 5.301], [4.976, 3.59, 5.25], [1.847, 2.175, 7.594], [2.095, 8.552, 6.792], [9.238, 7.426, 9.34], [5.58, 1.102, 14.451], [7.558, 0.439, 9.87], [9.296, 1.217, 6.132], [1.452, 5.331, 11.214], [2.827, 3.63, 9.785], [4.357, 10.012, 8.891], [9.771, 6.56, 8.116], [7.887, 6.672, 9.882], [6.4, 3.652, 8.083], [5.002, 7.804, 6.04], [8.697, 2.614, 5.556], [10.389, 7.44, 10.478], [8.28, 0.032, 5.582], [3.73, 0.417, 12.611], [5.452, 9.207, 13.378], [2.74, 6.112, 14.432], [8.928, 0.081, 9.118], [10.307, 2.295, 10.527], [0.901, 7.336, 12.848], [6.719, 10.214, 5.987], [3.318, 1.574, 5.728], [5.481, 2.404, 7.512], [3.683, 10.008, 15.246], [4.501, 10.376, 13.943], [8.514, 4.124, 6.114], [2.338, 0.52, 10.238], [6.064, 8.851, 5.362], [7.254, 3.128, 11.167], [7.492, 8.137, 12.067], [1.253, 4.799, 7.823], [1.282, 6.79, 14.323], [6.37, 2.516, 21.926], [9.389, 9.402, 19.428], [7.834, 2.513, 23.319], [7.86, 0.001, 13.607], [0.047, 4.417, 20.121], [1.117, 6.016, 21.93], [1.117, 9.52, 21.926], [1.12, 2.519, 21.936], [9.092, 9.529, 21.729], [3.881, 7.77, 23.685], [10.207, 0.685, 20.098], [1.38, 2.284, 19.006], [2.583, 2.615, 16.228], [6.687, 4.262, 23.748], [3.844, 9.53, 21.73], [10.005, 7.158, 16.506], [4.899, 9.61, 17.869], [3.879, 4.268, 23.696], [5.257, 7.764, 22.22], [7.839, 6.013, 23.318], [8.937, 8.126, 14.982], [1.442, 7.769, 23.738], [9.095, 2.517, 21.737], [5.251, 0.766, 22.218], [1.148, 1.48, 16.959], [2.71, 7.428, 19.198], [7.947, 3.47, 19.211], [0.001, 0.769, 22.221], [4.959, 4.683, 15.34], [6.126, 6.011, 16.316], [6.123, 9.478, 19.375], [6.692, 7.764, 23.744], [4.372, 6.161, 19.34], [7.08, 8.231, 14.232], [7.839, 9.518, 23.315], [2.919, 3.026, 19.88], [10.482, 7.71, 20.151], [7.787, 10.493, 18.919], [2.589, 6.016, 23.315], [6.366, 9.515, 21.93], [2.588, 2.517, 23.324], [9.127, 4.268, 23.692], [2.655, 4.866, 19.267], [1.435, 0.766, 23.748], [5.539, 0.785, 20.152], [6.315, 2.082, 17.402], [1.334, 6.365, 17.24], [6.463, 5.835, 18.465], [9.126, 0.766, 23.694], [4.214, 6.319, 17.306], [5.1, 4.188, 20.113], [8.096, 6.07, 19.597], [6.684, 0.766, 23.744], [4.136, 2.376, 18.575], [3.877, 0.769, 23.692], [1.438, 4.27, 23.75], [0.004, 7.769, 22.217], [6.109, 2.528, 19.329], [1.052, 6.239, 19.234], [0.003, 4.266, 22.224], [10.058, 0.698, 10.176], [9.094, 6.019, 21.733], [9.131, 7.77, 23.686], [3.846, 6.014, 21.732], [2.588, 9.521, 23.314], [3.844, 2.521, 21.738], [5.251, 4.262, 22.224], [9.494, 6.1, 18.254], [6.368, 6.012, 21.933], [9.845, 2.605, 19.547], [5.27, 7.749, 20.138], [6.251, 7.952, 16.0], [2.939, 4.806, 16.177], [9.515, 5.614, 12.188], [6.603, 10.127, 11.513], [1.16, 10.257, 12.646], [4.894, 5.17, 13.016], [2.938, 8.48, 17.14], [6.72, 6.285, 14.09], [9.888, 2.473, 17.564], [8.067, 3.031, 16.676], [10.302, 9.772, 14.166], [2.338, 0.018, 17.489], [8.447, 4.899, 13.8], [10.087, 8.797, 17.652], [7.805, 8.012, 19.609], [3.344, 3.857, 12.37], [0.067, 0.791, 15.512], [7.973, 5.108, 16.107], [4.362, 1.033, 16.789], [0.082, 5.803, 14.9], [5.516, 6.4, 11.371]]}, "structure_after_r2SCAN": {"cell_angstrom": [10.5, 10.5, 29.0], "elements": "O O O O Si O Si O O O O O Si O O Si Si Si O Si Si O O O Si O Si O O Si O O O Si O O O O O Si Si O O Si O O O O O Si Si O O O O O O Si Si O Si O O O Si Si O O Si O O Si O Hf Hf O O O O O O O O O O O O Hf O O Hf Hf O O O Hf Hf O O Hf O Hf Hf O Hf Hf Hf Hf O O Hf O Hf O O O O O O O O O O Hf O O O O Hf Hf Hf Hf O O O O Hf O Hf O O Hf O O Y O Dy O Dy Dy O O Y Dy O Dy O O O O O Dy O O", "tags": "01001111001000010100011011110001001000001110110010001011111100011010110121211222221112211222122211121112112111222212111121112122211212222221211111111111111111111111", "positions_angstrom": [[7.958, 3.794, 7.61], [6.119, 8.568, 10.005], [5.118, 6.359, 5.31], [9.864, 5.05, 6.059], [2.913, 9.643, 9.527], [0.313, 3.129, 9.257], [7.096, 1.54, 13.767], [8.873, 2.926, 11.069], [9.252, 0.925, 7.762], [0.346, 1.408, 5.628], [6.732, 1.873, 12.15], [6.62, 9.999, 7.624], [1.799, 3.466, 8.572], [5.679, 4.941, 7.399], [5.818, 0.955, 5.451], [0.36, 6.43, 11.59], [1.825, 1.175, 6.306], [2.522, 10.364, 11.727], [1.164, 7.209, 6.517], [4.845, 2.131, 6.002], [5.746, 4.946, 5.766], [6.52, 3.427, 9.732], [1.01, 2.717, 11.617], [1.703, 10.051, 6.312], [2.184, 3.867, 11.298], [3.058, 8.934, 11.005], [6.777, 7.306, 10.912], [6.912, 4.328, 12.263], [5.318, 7.782, 7.64], [0.31, 5.913, 7.091], [3.46, 8.271, 5.965], [7.852, 2.757, 14.503], [8.858, 8.914, 8.79], [5.643, 9.071, 8.573], [1.243, 8.147, 15.244], [2.117, 8.838, 8.39], [7.311, 4.863, 5.301], [4.976, 3.59, 5.25], [1.847, 2.175, 7.594], [2.095, 8.552, 6.792], [9.26, 7.442, 9.339], [5.585, 1.216, 14.443], [7.551, 0.436, 9.89], [9.296, 1.217, 6.132], [1.47, 5.337, 11.158], [2.842, 3.62, 9.77], [4.357, 10.012, 8.891], [9.771, 6.56, 8.116], [7.918, 6.713, 9.931], [6.4, 3.652, 8.083], [5.002, 7.804, 6.04], [8.697, 2.614, 5.556], [10.458, 7.491, 10.424], [8.28, 0.032, 5.582], [3.849, 0.494, 12.512], [5.45, 9.292, 13.429], [2.861, 6.156, 14.346], [8.92, 0.087, 9.129], [10.314, 2.315, 10.534], [1.02, 7.372, 12.766], [6.719, 10.214, 5.987], [3.318, 1.574, 5.728], [5.481, 2.404, 7.512], [3.623, 10.172, 15.196], [4.514, 10.494, 13.932], [8.514, 4.124, 6.114], [2.345, 0.53, 10.206], [6.064, 8.851, 5.362], [7.276, 3.194, 11.172], [7.464, 8.288, 12.046], [1.253, 4.799, 7.823], [1.396, 6.83, 14.241], [6.445, 2.62, 21.807], [9.451, 9.438, 19.231], [7.91, 2.618, 23.2], [7.858, 0.088, 13.658], [0.201, 4.457, 20.027], [1.192, 6.12, 21.81], [1.192, 9.625, 21.807], [1.195, 2.623, 21.816], [9.168, 9.633, 21.609], [3.956, 7.874, 23.566], [10.2, 0.766, 19.954], [1.357, 2.401, 18.87], [2.659, 2.755, 16.203], [6.762, 4.366, 23.629], [3.919, 9.634, 21.61], [9.958, 7.014, 16.38], [4.842, 9.755, 17.799], [3.954, 4.372, 23.576], [5.332, 7.868, 22.1], [7.914, 6.117, 23.198], [9.044, 8.103, 14.83], [1.517, 7.873, 23.619], [9.17, 2.621, 21.617], [5.326, 0.87, 22.099], [1.147, 1.648, 16.833], [2.711, 7.508, 19.09], [7.962, 3.606, 19.164], [0.076, 0.873, 22.102], [5.083, 4.791, 15.361], [6.188, 6.247, 16.238], [6.191, 9.566, 19.188], [6.767, 7.868, 23.625], [4.393, 6.307, 19.194], [7.174, 8.415, 14.195], [7.914, 9.622, 23.196], [2.84, 3.156, 19.813], [10.57, 7.817, 20.042], [7.859, 10.426, 18.55], [2.664, 6.12, 23.196], [6.442, 9.62, 21.81], [2.663, 2.622, 23.204], [9.202, 4.372, 23.573], [2.742, 4.945, 19.008], [1.51, 0.87, 23.628], [5.767, 0.866, 20.044], [6.258, 2.338, 17.346], [1.321, 6.329, 17.14], [6.503, 5.925, 18.329], [9.201, 0.87, 23.574], [4.274, 6.586, 17.172], [5.135, 4.352, 20.007], [8.078, 6.146, 19.555], [6.759, 0.87, 23.625], [4.097, 2.33, 18.678], [3.952, 0.873, 23.572], [1.514, 4.374, 23.631], [0.079, 7.873, 22.097], [6.09, 2.679, 19.277], [1.067, 6.297, 19.123], [0.078, 4.37, 22.105], [10.052, 0.72, 10.186], [9.169, 6.123, 21.613], [9.206, 7.874, 23.566], [3.922, 6.118, 21.613], [2.663, 9.625, 23.194], [3.919, 2.625, 21.618], [5.326, 4.367, 22.104], [9.513, 6.106, 18.264], [6.443, 6.116, 21.814], [9.859, 2.682, 19.431], [5.33, 7.85, 20.008], [6.431, 8.177, 16.013], [3.026, 4.935, 16.171], [9.547, 5.726, 12.133], [6.422, 10.228, 11.479], [1.275, 10.306, 12.656], [4.874, 5.271, 13.033], [2.861, 8.638, 17.065], [6.714, 6.455, 14.081], [9.809, 2.548, 17.443], [8.018, 3.317, 16.662], [10.433, 9.78, 14.166], [2.271, 0.173, 17.414], [8.443, 5.053, 13.719], [10.138, 8.702, 17.506], [7.871, 8.08, 19.569], [3.377, 3.9, 12.344], [0.137, 0.915, 15.375], [8.185, 5.454, 16.048], [4.341, 1.178, 16.756], [0.206, 5.814, 14.783], [5.539, 6.476, 11.396]]}, "notes_on_the_results": {"known_limit": "Where our DFT code holds a lanthanide's 4f shell in the core, it uses pslibrary's PAW files with an added f projector. That projector was set by agreement with VASP, so a repeat in VASP isn't wholly independent. "}, "run_times": ["melt and quench of 2 cells with the learned potential PET-MAD, 64 runs (164 atoms): 2,912 to 4,964 s each on 4 vCPUs (AMD EPYC, Intel Xeon).", "r²SCAN relaxation in our DFT code, 128 runs (164 atoms): 131 to 1,145 s each on 16 vCPUs (AMD EPYC, Intel Xeon).", "HSE06 single point in our DFT code, 4 runs (164 atoms): 548 to 1,209 s each on 16 vCPUs (AMD EPYC, Intel Xeon)."]}